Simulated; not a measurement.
{"formula": "GaAlN2", "space_group": "Pmc2_1", "property": "electronic permittivity and Born charges", "method": {"name": "HSE06 perturbation theory, with the ions held, on the structure from r²SCAN", "program": "dft", "known_error": "In our tests of HSE06 on 19 crystals without moments, the electronic permittivity was typically 2% from the measured one, and at worst 35% too low."}, "notes": ["The indices and the reflectance, at normal incidence, hold well below the gap and above the vibrations, and the polarisability is by Clausius and Mossotti's relation. A single permittivity is a mean over directions, and the single index and the reflectance follow from the mean electronic permittivity. The principal indices are listed lowest first, and the birefringence is their spread.", "Tensors have x along a and y in the plane of a and b, and a Born tensor is that of the atom at its site's listed position, with a row for each direction of the field. An element's sites are numbered in the structure's order.", "The structure's stability wasn't tested in HSE06.", "The remaining notes are on the crystal's structure and ground state.", "The gap in r²SCAN is typically 20 to 30% too narrow, by our tests."], "structure": {"cell": {"a": 3.145, "b": 5.438, "c": 5.093}, "sites": [["Ga", "2a", 0, 0.1683, 0], ["Al", "2b", 0.5, 0.3342, 0.4995], ["N", "2a", 0, 0.1734, 0.385], ["N", "2b", 0.5, 0.3404, 0.8712]], "relaxed_in": "r²SCAN", "starting_structure": "an ordered model of a disordered alloy, made by putting other elements into a structure from the Materials Project or the Crystallography Open Database and relaxing it with the learned potential PET-OMat"}, "values": {"electronic_permittivity": 4.61, "refractive_index": 2.15, "principal_refractive_indices": [2.135, 2.137, 2.17], "birefringence": 0.035, "reflectance_below_the_gap": 0.133, "electronic_polarisability_Å3_per_formula_unit": 5.68, "electronic_permittivity_tensor": [[4.57, 0, 0], [0, 4.56, 0], [0, 0, 4.71]], "born_charges_e": [{"site": "Ga", "mean": 2.64, "tensor": [[2.65, 0, 0], [0, 2.51, -0.07], [0, 0.14, 2.76]]}, {"site": "Al", "mean": 2.61, "tensor": [[2.51, 0, 0], [0, 2.66, -0.08], [0, 0.16, 2.67]]}, {"site": "N1", "mean": -2.59, "tensor": [[-2.47, 0, 0], [0, -2.57, 0.02], [0, -0.02, -2.74]]}, {"site": "N2", "mean": -2.66, "tensor": [[-2.68, 0, 0], [0, -2.6, 0.04], [0, -0.02, -2.69]]}]}, "measured": ["Measured on Al0.5Ga0.5N (alloy, P63mc): electronic permittivity 4.4 (film, in the basal plane, infrared ellipsometry)."], "ground_state": {"method": "r²SCAN", "program": "dft", "energy_above_hull_meV_per_atom": 3, "magnetic_order": "none"}, "run_times": {"this_property": ["HSE06 single point (8 atoms, 45 k-points): 7 s on 16 vCPUs (AMD EPYC).", "HSE06 DFPT permittivity and Born charges with their ground state (8 atoms, 45 k-points, 360-point k-mesh for the field's response in a reduced basis, 36-point k-mesh for the exact exchange in that response): 5.7 min on 16 vCPUs (AMD EPYC).", "Together these used 93 vCPU-minutes."]}}